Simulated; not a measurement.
{"formula": "KSnSe3", "space_group": "P-1", "property": "band gap", "method": {"name": "HSE06, without phonons or spin–orbit coupling, but for the values that name the coupling", "program": "dft", "known_error": "In our tests on 150 semiconductors to which it gave 1 to 4 eV, HSE06 missed the measured gap by 0.3 eV on average, and was up to about 1 eV too narrow in ionic ones."}, "notes": ["The change that spin–orbit coupling makes to the gap is from HSE06 made self-consistent with it.", "Coordinates of k are in the reciprocal axes of the conventional cell."], "structure": {"cell": {"a": 6.936, "b": 6.68, "c": 8.222, "alpha": 115.42, "beta": 97.87, "gamma": 109.74}, "sites": [["K", "2i", 0.1173, 0.1553, 0.3533], ["Sn", "2i", 0.2982, 0.5956, 0.0742], ["Se", "2i", -0.0183, 0.534, 0.2337], ["Se", "2i", 0.3687, 0.2396, 0.0556], ["Se", "2i", 0.4247, -0.0101, 0.6207]], "relaxed_in": "r²SCAN+rVV10", "starting_structure": "a calculated one, made by putting other elements into a structure from the Materials Project or the Crystallography Open Database and relaxing it with the learned potential PET-OMat"}, "values": {"band_gap_eV": 1.55, "gap_type": "indirect", "valence_top_at": "zone-boundary point k = (0.5, −0.5, 0)", "conduction_bottom_at": "zone-boundary point k = (0, 0.5, −0.5)", "least_direct_gap_eV": 1.92, "least_direct_gap_at": "zone-boundary point k = (0, 0.5, −0.5)", "band_gap_with_spin_orbit_eV": 1.55, "least_direct_gap_with_spin_orbit_eV": 1.89}, "ground_state": {"method": "r²SCAN+rVV10", "program": "dft", "energy_above_hull_meV_per_atom": 24, "band_gap_eV": 1.01, "band_gap_with_spin_orbit_eV": 1.01, "magnetic_order": "none"}, "run_times": {"this_property": ["HSE06 single point with band energies (10 atoms, 60 k-points, bands at 8 k-points): 56 s on 32 vCPUs (Intel Xeon).", "HSE06 single point with band energies (10 atoms, 12 k-points, bands at 1 k-point): 16 s on 16 vCPUs (Intel Xeon).", "HSE06+SOC single point with band energies (10 atoms, 12 k-points, bands at 1 k-point): 83 s on 16 vCPUs (Intel Xeon).", "Together these used 56 vCPU-minutes."]}}